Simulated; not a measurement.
{"formula": "Y4Ni4In", "space_group": "C2/m", "property": "relaxed structure and formation energy", "method": {"name": "r²SCAN", "program": "dft", "known_error": "On alloys and other crystals with few anions or none in our tests, it missed measured formation enthalpies by 0.05 eV per atom and volumes by 1.5% on average. Its competing phases and elements may have used any of our builds. Put on one zero, their energies agreed within 0.13 meV per atom in nine of ten, but about one magnetic run in fifty ended in another state."}, "notes": ["The hull is built from a list of measured and predicted phases of these elements, in the same method. Most of those were relaxed by a learned potential and then loosely by DFT, which in a few left the potential's cell as it was.", "In our tests the cohesive energies of 22 transition metals missed by 0.4 eV per atom on average, and a compound carries its elements' errors in proportion.", "The states at the Fermi level are averaged over about 0.1 eV.", "A label such as Y1 counts that element's sites, in the structure's order.", "The formation energy is relative to hcp Y (ferromagnetic in r²SCAN, unlike the real metal; the moments lower that metal by about 40 meV per Y atom), ferromagnetic fcc Ni and tetragonal In.", "Our list of phases has no other structure of this formula, so none was compared."], "values": {"formation_energy_eV_per_atom": -0.415, "energy_above_hull_meV_per_atom": 50, "cohesive_energy_eV_per_atom": 4.58, "band_gap_eV": 0.0, "states_at_fermi_level_per_eV_per_atom": 0.74, "unenhanced_sommerfeld_coefficient_mJ_per_K2_per_mol_of_atoms": 1.75, "density_g_per_cm3": 6.47, "volume_Å3_per_atom": 20.12, "magnetic_order": "none", "dimensions_of_bonding": 3, "is_polar": false, "nearest_neighbours_Å": {"Ni–Ni": 2.37, "Ni–In": 2.68, "Y–Ni": 2.88}, "neighbours": {"Y1": "7 Ni at 2.92 to 2.97 Å, 1 In at 3.41 Å and 6 Y at 3.43 to 3.61 Å", "Y2": "6 Ni at 2.88 to 3.04 Å, 3 In (2 at 3.21 and 1 at 3.32 Å) and 5 Y (1 at 3.43, 2 at 3.61 and 2 at 3.64 Å)", "Ni1": "2 Ni at 2.37 and 2.41 Å (113° apart) and 7 Y (1 at 2.92, 4 at 2.93 and 2 at 2.97 Å)", "Ni2": "1 Ni at 2.37 Å, 2 In at 2.68 Å and 6 Y at 2.88 to 3.04 Å", "In": "4 Ni at 2.68 Å and 8 Y (4 at 3.21, 2 at 3.32 and 2 at 3.41 Å)"}, "lowest_mixture_of_other_formulas": [{"formula": "Y2Ni2In", "space_group": "Cmmm", "share_of_atoms": 0.556, "formation_energy_eV_per_atom": -0.537, "structure_is_from": "the Materials Project"}, {"formula": "YNi", "space_group": "Pnma", "share_of_atoms": 0.444, "formation_energy_eV_per_atom": -0.374, "structure_is_from": "the Materials Project"}], "energy_above_that_mixture_meV_per_atom": 50}, "structure": {"cell": {"a": 10.042, "b": 4.098, "c": 9.39, "beta": 110.37}, "sites": [["Y", "4i", 0.1062, 0, 0.3864], ["Y", "4i", 0.246, 0, 0.8381], ["Ni", "4i", 0.3971, 0, 0.3856], ["Ni", "4i", 0.4563, 0, 0.1626], ["In", "2a", 0, 0, 0]], "relaxed_in": "r²SCAN", "before_relaxation": {"source": "a guess, made by putting other elements into a known structure and scaling its cell", "space_group": "C2/m", "cell": {"a": 10.25, "b": 4.24, "c": 8.614, "beta": 108.24}, "sites": [["Y", "4i", 0.1118, 0, 0.3811], ["Y", "4i", 0.2325, 0, 0.8368], ["Ni", "4i", 0.4206, 0, 0.3751], ["Ni", "4i", 0.4682, 0, 0.1313], ["In", "2a", 0, 0, 0]]}}, "notes_on_the_results": {"notes": ["DFT reaches this structure both by itself and after a learned potential has taken the relaxation's first steps. No distortion of lower symmetry was looked for, except any that an order of spins or orbitals brings, so the crystal may be unstable against one.", "No lower state came from starting with parallel or opposed spins."]}, "run_times": {"relaxation_and_ground_state": ["The learned potential PET-OMat, first guess at the structure, which DFT may not use (9 atoms): 7 s on 4 vCPUs (AMD EPYC).", "r²SCAN single point, 3 runs (9 atoms): from 12 s (200 k-points, light settings) to 25 s (60 k-points, spin-polarised) on 4 vCPUs (AMD EPYC), summing to 60 s.", "r²SCAN single point, 9 runs: from 9 s (9 atoms, 200 k-points, spin-polarised, light settings) to 27 s (18 atoms, 100 k-points, spin-polarised, light settings) on 16 vCPUs (AMD EPYC), summing to 2.3 min.", "r²SCAN relaxation, 3 runs (9 atoms): from 8 s (98 k-points, 3 steps) to 25 s (100 k-points, spin-polarised, 7 steps) on 16 vCPUs (AMD EPYC), summing to 48 s.", "r²SCAN single point with band energies (9 atoms, 240 k-points, bands at 369 k-points): 17 s on 16 vCPUs (AMD EPYC).", "Together these used 59 vCPU-minutes."]}}